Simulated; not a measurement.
{"formula": "NaAgAl2Te4", "space_group": "I-4", "property": "relaxed structure and formation energy", "method": {"name": "r²SCAN+rVV10", "program": "dft"}, "notes": ["A learned potential took the relaxation's first steps, and DFT finished it. No distortion of lower symmetry was looked for, except any that an order of spins or orbitals brings, so the crystal may be unstable against one.", "The values with spin–orbit coupling rest on a further run, with no atom moved. All the others leave it out.", "The hull is built from a list of measured and predicted phases of these elements, in the same method. Most of those were relaxed by a learned potential and then loosely by DFT, which in a few left the potential's cell as it was.", "In our tests the cohesive energies of 22 transition metals missed by 0.4 eV per atom on average, and a compound carries its elements' errors in proportion.", "A label such as Al1 counts that element's sites, in the structure's order.", "The formation energy is relative to bcc Na, fcc Ag, fcc Al and trigonal Te.", "Our list of phases has no other structure of this formula, so none was compared.", "r²SCAN+rVV10 puts Cu's and Ag's filled d levels too high, so such a compound's gap is typically 0.6 to 1.1 eV too narrow, and can close.", "With spin–orbit coupling a gap in r²SCAN+rVV10 is usually too narrow, so it needn't be nearer the real one than the gap without."], "values": {"formation_energy_eV_per_atom": -0.577, "energy_above_hull_meV_per_atom": 31, "cohesive_energy_eV_per_atom": 3.3, "band_gap_eV": 2.02, "gap_is_direct": true, "least_direct_gap_eV": 2.02, "density_g_per_cm3": 4.53, "volume_Å3_per_atom": 31.85, "magnetic_order": "none", "formation_energy_with_spin_orbit_eV_per_atom": -0.568, "band_gap_with_spin_orbit_eV": 1.86, "least_direct_gap_with_spin_orbit_eV": 1.86, "dimensions_of_bonding": 3, "is_polar": false, "nearest_neighbours_Å": {"Al–Te": 2.61, "Ag–Te": 2.84, "Na–Te": 2.97}, "neighbours": {"Na": "4 Te at 2.97 Å [NaTe₄ tetrahedron, angles 105 to 119°]", "Ag": "4 Te at 2.84 Å [AgTe₄ tetrahedron, angles 104 to 122°]", "Al1": "4 Te at 2.61 Å [AlTe₄ tetrahedron]", "Al2": "4 Te at 2.63 Å [AlTe₄ tetrahedron, angles 106 to 116°]", "Te": "2 Al at 2.61 and 2.63 Å, 1 Ag at 2.84 Å and 1 Na at 2.97 Å"}, "lowest_mixture_of_other_formulas": [{"formula": "NaAl3Te5", "space_group": "R32", "share_of_atoms": 0.75, "formation_energy_eV_per_atom": -0.69, "structure_is_by_analogy": true}, {"formula": "Ag2Te", "space_group": "P2_1/c", "share_of_atoms": 0.125, "formation_energy_eV_per_atom": -0.081, "structure_is_from": "the Materials Project"}, {"formula": "NaAgTe", "space_group": "P4/nmm", "share_of_atoms": 0.125, "formation_energy_eV_per_atom": -0.638, "structure_is_by_analogy": true}], "energy_above_that_mixture_meV_per_atom": 31}, "structure": {"cell": {"a": 6.638, "c": 11.567}, "sites": [["Na", "2a", 0, 0, 0], ["Ag", "2c", 0, 0.5, 0.25], ["Al", "2b", 0, 0, 0.5], ["Al", "2d", 0, 0.5, 0.75], ["Te", "8g", 0.2143, 0.2401, 0.63]], "relaxed_in": "r²SCAN+rVV10", "before_relaxation": {"source": "a calculated one from the Open Quantum Materials Database", "space_group": "I-4", "cell": {"a": 6.647, "c": 11.929}, "sites": [["Na", "2a", 0, 0, 0], ["Ag", "2c", 0, 0.5, 0.25], ["Al", "2b", 0, 0, 0.5], ["Al", "2d", 0, 0.5, 0.75], ["Te", "8g", 0.2147, 0.24, 0.6301]]}}, "notes_on_the_results": {"notes": ["Through its 4 Te, Na shares corners with 4 Ag and 8 Al. Through its 4 Te, Ag shares corners with 4 Na and 8 Al. Through its 4 Te, each Al shares corners with 4 Na, 4 Ag and 4 Al (Al–Te–Al 114°).", "No moments survive from a start with parallel spins.", "The band gap is direct, at Γ."], "on_the_method": {"known_error": "On compounds with a large volume per atom in our tests, it missed measured formation enthalpies by 0.06 eV per atom and volumes by 1.7% on average. Its competing phases and elements may have used any of our builds. Put on one zero, their energies agreed within 0.13 meV per atom in nine of ten, but about one magnetic run in fifty ended in another state."}}, "run_times": {"relaxation_and_ground_state": ["The learned potential PET-MAD, first guess at the structure, which DFT may not use (8 atoms): 13 s on 4 vCPUs (AMD EPYC).", "r²SCAN+rVV10 single point, 3 runs (8 atoms): from 8 s (3×3×3 k-mesh) to 23 s (144 k-points) on 4 vCPUs (Intel Xeon), summing to 50 s.", "r²SCAN+rVV10 relaxation (8 atoms, 32 k-points, 4 steps): 14 s on 4 vCPUs (Intel Xeon).", "r²SCAN+rVV10 single point with band energies, 2 runs (8 atoms, 32 k-points): 8 s (bands at 3 k-points) and 21 s (bands at 53 k-points) on 4 vCPUs (Intel Xeon).", "r²SCAN+rVV10+SOC single point with band energies, 2 runs (8 atoms, 3×3×3 k-mesh): 10 s (bands at 9 k-points) and 11 s (with a search for the band edges over many further k-points) on 16 vCPUs (Intel Xeon).", "Together these used 13 vCPU-minutes."]}}